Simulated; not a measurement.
{"formula": "Sb2TeSe2", "space_group": "R-3m", "property": "relaxed structure and formation energy", "method": {"name": "r²SCAN+rVV10", "program": "our DFT code", "known_error": "On layered crystals in our tests, it missed measured formation enthalpies by 0.08 eV per atom and volumes by 1.9% on average. Its competing phases and elements may have used any of our builds. Put on one zero, their energies agreed within 0.13 meV per atom in nine of ten, but about one magnetic run in fifty ended in another state."}, "notes": ["A learned potential took the relaxation's first steps, and DFT finished it. No distortion of lower symmetry was looked for, except any that an order of spins or orbitals brings, so the crystal may be unstable against one.", "The values with spin–orbit coupling rest on a further run, with no atom moved. All the others leave it out. In our tests on six compounds, our DFT code and VASP differed by 0.01 eV per atom on average in the coupling's effect on the formation energy.", "The hull is built from a list of measured and predicted phases of these elements, in the same method. Most of those were relaxed by a learned potential and then loosely by DFT, which in a few left the potential's cell as it was.", "The formation energy is relative to rhombohedral Sb, trigonal Te and trigonal Se.", "Without spin–orbit coupling, a narrow gap in r²SCAN+rVV10 of a compound of Sb, Te, Hg or Tl can be too wide as well as too narrow.", "With spin–orbit coupling a gap in r²SCAN+rVV10 is usually too narrow, so it needn't be nearer the real one than the gap without."], "caution": "Some of these results are doubtful; see the notes after them.", "structure": {"cell": {"a": 4.117, "c": 29.584}, "sites": [["Sb", "6c", 0, 0, 0.403], ["Te", "3a", 0, 0, 0], ["Se", "6c", 0, 0, 0.2131]], "relaxed_in": "r²SCAN+rVV10", "before_relaxation": {"source": "a calculated one from the Materials Project", "space_group": "R-3m", "cell": {"a": 4.159, "c": 30.718}, "sites": [["Sb", "6c", 0, 0, 0.4008], ["Te", "3a", 0, 0, 0], ["Se", "6c", 0, 0, 0.2167]]}}, "values": {"formation_energy_eV_per_atom": -0.194, "energy_above_hull_meV_per_atom": 47, "cohesive_energy_eV_per_atom": 2.89, "band_gap_eV": 0.51, "gap_is_direct": false, "least_direct_gap_eV": 0.58, "density_g_per_cm3": 6.07, "volume_Å3_per_atom": 28.94, "magnetic_order": "none", "formation_energy_with_spin_orbit_eV_per_atom": -0.184, "band_gap_with_spin_orbit_eV": 0.35, "least_direct_gap_with_spin_orbit_eV": 0.35, "dimensions_of_bonding": 2, "is_polar": false, "nearest_neighbours_Å": {"Sb–Se": 2.81, "Sb–Te": 3.15}, "neighbours": {"Sb": "3 Se at 2.81 Å and 3 Te at 3.15 Å [SbSe₃Te₃ octahedron, angles 82 to 94°]", "Te": "6 Sb at 3.15 Å", "Se": "3 Sb at 2.81 Å"}, "lowest_mixture_of_other_formulas": [{"formula": "Sb2Se3", "space_group": "Pnma", "share_of_atoms": 0.5, "formation_energy_eV_per_atom": -0.289, "structure_is_from": "the Materials Project"}, {"formula": "Sb2Te2Se", "space_group": "R-3m", "share_of_atoms": 0.5, "formation_energy_eV_per_atom": -0.194, "structure_is_from": "the Materials Project"}], "energy_above_that_mixture_meV_per_atom": 47}, "measured": ["Measured on Sb2TeSe2 (R3m): volume 28.79 Å³/atom (diffraction)."], "notes_on_the_results": {"notes": ["With a gap as narrow as this crystal's, r²SCAN+rVV10 can put the wrong valley lowest, as it does in Ge.", "Through its 3 Te and 3 Se, Sb shares edges with 9 Sb, and corners with 3 Sb (Sb–Te–Sb 180°).", "The strongest bonds, judged by their lengths, form layers, and the shortest contact between those is Se–Se at 3.63 Å.", "Another structure of this formula, one from the Materials Project in space group R3m, lies 38 meV per atom below the crystal. That structure has a formation energy of −0.233 eV per atom and 28.9 Å³ per atom, and is listed with 5 atoms in its primitive cell. On its own mesh of k-points, that structure's gap is 0.5 eV in r²SCAN+rVV10 (a full calculation, which looks between those k-points, may find it up to 1 eV narrower, or closed). The Materials Project or the COD lists a sample in that space group.", "No moments survive from a start with parallel spins.", "The band gap is indirect, from Γ to a point near k = (0, 0.12, 1.23). The least direct gap lies at Γ. Here k is in the reciprocal axes of the conventional cell.", "Spin–orbit coupling changes the gap by at most a third, and on average narrows the direct gaps by under a third of the least one, so the bands are taken not to be inverted by it."]}, "run_times": {"relaxation_and_ground_state": ["Our DFT code, r²SCAN+rVV10 single point, 2 runs (5 atoms, 100 k-points): 4 s and 21 s (spin-polarised) on 4 vCPUs.", "Our DFT code, r²SCAN+rVV10 relaxation (5 atoms, 121 k-points, 6 steps): 16 s on 4 vCPUs (Intel Xeon).", "Our DFT code, r²SCAN+rVV10 relaxation (5 atoms, 338 k-points, 7 steps): 9 s on 16 vCPUs (Intel Xeon).", "Our DFT code, r²SCAN+rVV10 single point with band energies, 3 runs (5 atoms, 200 k-points): from 6 s (bands at 24 k-points) to 11 s (bands at 104 k-points) on 4 vCPUs (AMD EPYC), summing to 24 s.", "Our DFT code, r²SCAN+rVV10+SOC single point with band energies (5 atoms, 100 k-points, bands at 8 k-points): 7 s on 4 vCPUs (AMD EPYC).", "Our DFT code, r²SCAN+rVV10+SOC single point with band energies (5 atoms, 100 k-points, with a search for the band edges over many further k-points): 8 s on 16 vCPUs (AMD EPYC).", "Together these used 9.3 vCPU-minutes."]}}